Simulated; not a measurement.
{"formula": "Ca2MgIr4P3", "space_group": "P-4m2", "property": "Bader charges", "method": {"name": "r²SCAN, with Bader's analysis of the density", "program": "our DFT code", "known_error": "In our tests on over 100 crystals, our DFT code's and VASP's mean charges of an element differed by 0.01 e in the median, and by about 0.3 e at most, in perchlorates, where our DFT code's match a calculation with all the electrons."}, "notes": ["Sites are numbered by element in the order of the structure's list, and are given only where an element's atoms differ by 0.05 e or more.", "A Bader charge is not an oxidation state: in a salt it's usually smaller, and in an alloy it also counts how the atoms share the space.", "Our own script averages the atoms' charges, and gives any maximum of the density on a bond between two like atoms of a non-metal or metalloid to those atoms.", "Electrons between the atoms, as in an electride, count as an atom's unless the density has a maximum there.", "The values leave out spin–orbit coupling."], "values": {"mean_charges_e": {"Ca": 1.41, "Mg": 1.59, "Ir": -0.87, "P": -0.3}, "charges_of_unlike_sites_e": {"Ir1": -0.42, "Ir2": -0.46, "Ir3": -1.31, "P1": -0.7, "P2": -0.1}, "mean_basin_volumes_Å3": {"Ca": 12.2, "Mg": 5.2, "Ir": 21.9, "P": 16.0}}, "structure": {"cell": {"a": 4.022, "c": 10.208}, "sites": [["Ca", "2g", 0, 0.5, 0.2526], ["Mg", "1a", 0, 0, 0], ["Ir", "1c", 0.5, 0.5, 0.5], ["Ir", "1d", 0, 0, 0.5], ["Ir", "2g", 0, 0.5, 0.8499], ["P", "1b", 0.5, 0.5, 0], ["P", "2g", 0, 0.5, 0.6306]], "relaxed_in": "r²SCAN", "starting_structure": "a calculated one from the Alexandria database"}, "ground_state": {"method": "r²SCAN", "program": "our DFT code", "energy_above_hull_meV_per_atom": 81, "magnetic_order": "none"}, "run_times": {"this_property": ["Our DFT code, r²SCAN single point with Bader charges (10 atoms, 576 k-points): 44 s on 4 vCPUs (Intel Xeon)."]}}